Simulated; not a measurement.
{"formula": "SrAgSF", "space_group": "P4/nmm", "property": "Bader charges", "method": {"name": "r²SCAN, with Bader's analysis of the density", "program": "our DFT code", "known_error": "In our tests on over 100 crystals, our DFT code's and VASP's mean charges of an element differed by 0.01 e in the median, and by about 0.3 e at most, in perchlorates, where our DFT code's match a calculation with all the electrons."}, "notes": ["A Bader charge is not an oxidation state: in a salt it's usually smaller, and in an alloy it also counts how the atoms share the space.", "Our own script averages the atoms' charges, and gives any maximum of the density on a bond between two like atoms of a non-metal or metalloid to those atoms.", "The remaining notes are on the crystal's structure and ground state.", "r²SCAN puts Cu's and Ag's filled d levels too high, so such a compound's gap is typically 0.6 to 1.1 eV too narrow, and can close."], "structure": {"origin_choice": 2, "cell": {"a": 4.065, "c": 9.12}, "sites": [["Ag", "2a", 0.75, 0.25, 0], ["Sr", "2c", 0.25, 0.25, 0.345], ["S", "2c", 0.25, 0.25, 0.8066], ["F", "2b", 0.75, 0.25, 0.5]], "relaxed_in": "r²SCAN", "starting_structure": "a calculated one from the Materials Project"}, "values": {"mean_charges_e": {"Ag": 0.3, "Sr": 1.64, "S": -1.08, "F": -0.86}, "mean_basin_volumes_Å3": {"Ag": 18.4, "Sr": 17.1, "S": 26.0, "F": 13.8}}, "ground_state": {"method": "r²SCAN", "program": "our DFT code", "energy_above_hull_meV_per_atom": 0, "magnetic_order": "none"}, "run_times": {"this_property": ["Our DFT code, r²SCAN single point with Bader charges (8 atoms, 256 k-points): 7 s on 4 vCPUs (AMD EPYC)."]}}